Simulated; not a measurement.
{"formula": "ScNbO4", "space_group": "Cmmm", "property": "elastic stiffness", "method": {"name": "r²SCAN, from the stresses under strains of about 1% with the atoms relaxed, at 0 K", "program": "dft", "known_error": "In our tests of r²SCAN on semiconductors and insulators without moments, the bulk modulus was typically 6% from the measured one (167 crystals), and the shear modulus 4%, mostly too high (57)."}, "notes": ["The constants are the independent ones, in Voigt's notation, with x along a and y in the plane of a and b.", "The first three moduli are a polycrystal's, as Hill's means of Reuss's and Voigt's bounds, and they give the sound speeds and the Debye temperature. The hydrostatic bulk modulus is a single crystal's, in the limit of zero pressure. The minimum conductivity is Cahill's estimate of what vibrations alone would carry in the same solid fully disordered, at high temperature, and isn't the crystal's.", "An elastically stable crystal can still have unstable vibrations.", "The remaining notes are on the crystal's structure and ground state.", "The gap in r²SCAN is typically 20 to 30% too narrow, by our tests."], "caution": "Some of these results are doubtful; see the notes after them.", "structure": {"cell": {"a": 6.654, "b": 6.849, "c": 3.125}, "sites": [["Sc", "2a", 0, 0, 0], ["Nb", "2c", 0.5, 0, 0.5], ["O", "4h", 0.2066, 0, 0.5], ["O", "4i", 0, 0.3132, 0]], "relaxed_in": "r²SCAN", "starting_structure": "a calculated one from the Alexandria database"}, "values": {"bulk_modulus_GPa": 203, "shear_modulus_GPa": 97.9, "young_modulus_GPa": 253, "poisson_ratio": 0.29, "elastically_stable": true, "elastic_constants_GPa": {"C11": 490, "C12": 27.8, "C13": 151, "C22": 327, "C23": 124, "C33": 469, "C44": 76.0, "C55": 130, "C66": 36.9}, "density_g_per_cm3": 4.71, "hydrostatic_bulk_modulus_GPa": 196, "bulk_modulus_bounds_GPa": [196, 210], "shear_modulus_bounds_GPa": [81.7, 114], "universal_anisotropy_index": 2.1, "bulk_over_shear_modulus": 2.07, "young_moduli_along_x_y_z_GPa": [441, 294, 381], "linear_compressibilities_along_x_y_z_per_TPa": [1.61, 2.57, 0.94], "longitudinal_sound_speed_km_per_s": 8.42, "transverse_sound_speed_km_per_s": 4.56, "mean_sound_speed_km_per_s": 5.09, "debye_temperature_K": 664, "minimum_lattice_thermal_conductivity_W_per_m_K": 1.9}, "ground_state": {"method": "r²SCAN", "program": "dft", "energy_above_hull_meV_per_atom": 58, "magnetic_order": "none"}, "notes_on_the_results": {"notes": ["The crystal is so anisotropic that its polycrystal's shear modulus, and what follows from that, is only a rough guide.", "The remaining notes are on the crystal's structure and ground state.", "The crystal lies 58 meV per atom above another structure of this formula, one from the Materials Project in space group P2/c."]}, "run_times": {"this_property": ["r²SCAN relaxation in a fixed cell for the elastic constants, 7 runs (6 atoms, 252 k-points): from 8 s (1 step) to 14 s (4 steps) on 4 vCPUs (AMD EPYC), summing to 88 s."]}}